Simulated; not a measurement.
{"formula": "Gd4GaSbS9", "space_group": "Aea2", "property": "Mössbauer parameters", "of": {"nucleus": "121Sb"}, "method": {"name": "r²SCAN", "program": "dft", "known_error": "In our tests its isomer shifts missed 16 measured ones by 0.5 mm/s on average, and its quadrupole couplings missed 83 measured ones of various elements, three of them Sb's, by 10% in the median."}, "notes": ["The parameters are for atoms at rest. Velocities are for the γ ray of 37.13 keV. The coupling is eQVzz, for the ground level's tabulated quadrupole moment Q of −543 mb (Stone, IAEA, INDC(NDS)-0833, 2021).", "The hyperfine field rests on the calculated magnetic order, leaves out its orbital and dipolar parts, and isn't given as a value. At Sb in Pd₂MnSb it was 15% too large (Phys. Rev. C 13, OSTI 7362589).", "The isomer shift is against InSb, from the density at the nucleus by a straight line that is fitted to the measured shifts of 16 sites. In our tests that line put InSb itself at +0.47 mm/s, and not at zero. How well it ranks similar crystals hasn't been tested.", "Spin–orbit coupling is left out, which can move the gradients at and beside Gd and Sb. In our tests it moved some heavy elements' by next to nothing, and Bi's in Bi₂Se₃ by over half.", "The gradients are those of the magnetic state, whose order, uneven filling of the orbitals or slight distortion can give a site a gradient or an asymmetry that the structure's symmetry forbids.", "The remaining notes are on the crystal's structure and ground state.", "The gap in r²SCAN is typically 20 to 30% too narrow, by our tests.", "r²SCAN can choose the wrong magnetic order, or give one to a crystal that really has none."], "caution": "The crystal's structure or ground state is in some doubt; see the notes after the results.", "structure": {"cell": {"a": 13.603, "b": 13.979, "c": 14.227}, "sites": [["Gd", "8b", 0.0995, 0.1719, 0], ["Gd", "8b", 0.1041, 0.1102, 0.4509], ["Gd", "8b", 0.185, 0.1661, 0.718], ["Gd", "8b", 0.1878, 0.3906, 0.4909], ["Ga", "8b", 0.0909, 0.3951, 0.227], ["Sb", "8b", 0.1141, 0.4213, 0.7633], ["S", "4a", 0, 0, 0.0069], ["S", "4a", 0, 0, 0.6359], ["S", "8b", 0.011, 0.1925, 0.8198], ["S", "8b", 0.0697, 0.2536, 0.5747], ["S", "8b", 0.0812, 0.0936, 0.2543], ["S", "8b", 0.0997, 0.4097, 0.935], ["S", "8b", 0.1882, 0.3019, 0.1324], ["S", "8b", 0.1977, 0.4865, 0.3143], ["S", "8b", 0.2451, 0.2326, 0.3861], ["S", "8b", 0.247, 0.0581, 0.0702]], "relaxed_in": "r²SCAN", "starting_structure": "a measured one from the Crystallography Open Database"}, "values": {"sites": {"Sb": {"isomer_shift_mm_per_s": -4.54, "quadrupole_coupling_mm_per_s": 11.22, "Vzz_1e21_V_per_m2": -25.6, "asymmetry": 0.67, "Vzz_axis": "at 41° to its shortest bond (to S)", "contact_hyperfine_field_T": null}}}, "ground_state": {"method": "r²SCAN", "program": "dft", "energy_above_hull_meV_per_atom": 0, "magnetic_order": "antiferromagnetic", "kind_of_order_is_decided_in_this_method": false}, "notes_on_the_results": {"notes": ["At Sb the calculation gives a contact hyperfine field of size 3.0 T.", "By Löwdin's projections, Sb's valence shell holds 1.78 s and 2.42 p electrons, of which the p orbital along the axis of Vzz holds 0.97 electrons, and the two across it 0.73 each on average. These counts move charge from anions to cations, so they compare only between sites with like neighbours, and to about 0.03 electron. In our tests such counts followed large changes of a gradient, but not always those of about 10%. In a few test crystals an s electron was worth about −19 mm/s of shift, and a p electron +1.", "The remaining notes are on the crystal's structure and ground state.", "The magnetic order is undecided, since the lowest states are too close to rank with confidence."]}, "run_times": {"this_property": ["r²SCAN single point with electric field gradients (60 atoms, 32 k-points, spin-polarised): 14 min on 16 vCPUs (AMD EPYC).", "r²SCAN single point (60 atoms, 32 k-points, spin-polarised): 15 min on 16 vCPUs (AMD EPYC).", "Together these used 7.6 vCPU-hours."]}}